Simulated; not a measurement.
{"material": "amorphous SiO₂/largely crystalline HfO₂ with an oxide layer of 75% Sc and 25% Y", "family": "dipole layers between amorphous silica and largely crystalline hafnia", "design": {"dopant": "Y", "codopant": "Sc", "share": 75}, "added_cations_1e14_per_cm2": {"Sc": 5.44, "Y": 1.81}, "method": "Learned potentials made this structure. NEP89 quenched the two films, and PET-MAD relaxed them, and then, with every mass set to 25 u, melted the middle of the stack at 5000 K, held it at 3200 K for 4.5 ps, cooled it to 1400 K in 9 ps and then to 100 K, and relaxed it. r²SCAN at 500 eV (PAW, Γ point, dipole correction) then relaxed it for up to 12 steps, towards 0.12 eV/Å. Atoms tagged 0 stayed where the potentials put them, and those tagged 2 moved as one body. The undoped stacks' and crystalline oxides' values were calculated beforehand in the DFT code, with the same PAW files. A threshold shift is the vacuum step of a blank, which is the same stack with a layer of HfO₂, less this stack's.", "check_against_measurements": "This method missed its check: for six elements, differences between mean shifts were 0.32 V off, where 0.25 was allowed and predicting no change gives 0.44. That supports a large change's direction, and not its size. The other quantities are unchecked. Measured with Sc alone, in other stacks: −0.05 V for a whole film of its oxide, with fixed charge taken out (Adachi et al., ECS Transactions 11(4), 157, 2007). Measured with Y alone, in other stacks: −0.14 V for 0.1 nm of its oxide, and −0.22 V for 0.7 nm (Zheng et al., IEEE Transactions on Electron Devices, 2022).", "limits": "There is no silicon channel, gate metal or fixed charge, and the layer was put at the interface by hand. The potentials have no explicit long-range electrostatics. PET-MAD's energies favour large dipoles more than r²SCAN's do, so it probably exaggerates differences between layers. The slab's free faces can set its gap. The melt's height is fixed by an assumed volume for each oxide, which the added thickness mostly repeats.", "note": "This is one small glass. Its step scatters from glass to glass by 0.6 to 1.2 V, depending on the layer, so only the mean of many is a prediction. A state's shares are as the DFT code divides it among the atoms, and another division would give other shares.", "zero_of_the_shifts": "The blank only adds HfO₂ to HfO₂, which should shift nothing, yet its vacuum step lies 0.26 ± 0.05 V from that of the stack with no layer, for an unknown cause. So the zero of these shifts is unsure by about that much, and those from the blank were mostly more negative than the measured ones. This layer's mean shift is negative from the blank and positive from the stack with no layer, so the calculation doesn't show which way it moves a threshold.", "threshold_shift_of_all_cells_V": {"mean": -0.136, "standard_error": 0.066, "cells": 128, "mean_from_the_stack_with_no_layer": 0.129}, "r2SCAN": {"vacuum_step_hafnia_less_silica_eV": -0.989, "slab_gap_eV": 3.668, "highest_filled_state_shares": {"O": 0.96, "Si": 0.0, "Hf": 0.04, "Sc": 0.0, "Y": 0.0}, "lowest_empty_state_shares": {"O": 0.22, "Si": 0.02, "Hf": 0.02, "Sc": 0.73, "Y": 0.0}, "threshold_shift_V": -0.288, "largest_force_left_eV_per_angstrom": 0.175, "dopants": {"Sc": {"effective_coordination_number": 4.36, "oxygen_bond_angstrom": 2.054, "share_of_its_oxygens_on_Si": 0.73, "share_of_its_oxygens_on_Hf": 0.32}, "Y": {"effective_coordination_number": 5.39, "oxygen_bond_angstrom": 2.293, "share_of_its_oxygens_on_Si": 0.25, "share_of_its_oxygens_on_Hf": 0.75}}, "Si_O_Si_bridges": 40, "oxygens_on_one_Si": 16, "O_O_bonds": 0}, "structure_from_the_learned_potentials": {"cell_angstrom": [10.5, 10.5, 29.0], "elements": "O O O O O O Si O Si Si Si O O O O O Si Si Si O O O O O O Si Si Si O O O Si O O O O Si O O O O Si O O O O Si Si O O Si Si O O Si O O O O O Si Si Si Si O O O Si O O O Si O O Hf O O Hf Hf Hf O O O Hf O O O O Hf O O O Hf O O Hf O O O O Hf O Hf O O Hf O O O O O O Hf Hf Hf O Hf Hf O O O Hf Hf O Hf O O O Hf O Hf O O O O O O O O Hf Hf O O Hf O O Sc Sc O O O Sc O Sc O O Sc Sc O O Y O O Y", "tags": "01000110010010111010110110011101111010000110111101110000110000011010101022221112112112212212212122211122122221112211111112221112121121212122221111111111111111111111", "positions_angstrom": [[2.609, 7.785, 8.365], [6.426, 7.408, 12.139], [5.663, 5.964, 8.582], [4.306, 8.141, 6.417], [8.296, 1.01, 6.254], [8.809, 8.437, 11.746], [8.912, 2.029, 12.024], [8.242, 5.737, 7.577], [5.286, 4.387, 8.516], [9.944, 4.775, 11.753], [10.488, 8.053, 6.531], [6.395, 3.799, 7.507], [0.081, 1.488, 15.788], [2.153, 3.563, 5.797], [5.546, 3.81, 10.04], [1.003, 9.742, 9.772], [2.051, 5.821, 11.144], [8.825, 5.439, 6.091], [1.266, 8.184, 9.222], [3.838, 4.085, 7.854], [4.319, 1.028, 10.061], [3.454, 5.937, 11.888], [0.274, 1.742, 6.087], [7.498, 2.577, 11.452], [5.566, 9.927, 14.895], [6.728, 1.001, 6.584], [0.624, 3.317, 6.331], [3.966, 1.01, 11.685], [7.75, 6.882, 9.864], [9.674, 0.869, 11.049], [6.477, 1.127, 8.212], [5.611, 0.306, 9.357], [0.884, 5.405, 12.312], [6.635, 10.267, 10.483], [6.102, 4.516, 12.634], [6.797, 8.0, 7.601], [0.857, 3.65, 9.46], [1.538, 8.068, 6.013], [9.853, 0.628, 8.282], [2.889, 5.972, 6.342], [6.051, 10.086, 6.16], [4.396, 0.288, 15.6], [1.024, 2.054, 9.759], [4.785, 4.361, 5.437], [2.438, 1.257, 12.153], [2.061, 4.583, 10.059], [6.345, 4.311, 14.327], [0.164, 0.668, 9.69], [9.567, 6.902, 5.793], [10.058, 4.357, 10.182], [7.116, 9.566, 15.378], [7.938, 7.119, 11.447], [9.976, 4.324, 5.761], [4.895, 9.647, 8.482], [7.15, 6.618, 8.394], [6.222, 2.207, 5.6], [7.768, 3.704, 14.758], [1.394, 7.187, 10.508], [7.487, 4.775, 5.328], [0.604, 3.731, 7.886], [3.409, 4.463, 6.32], [5.507, 8.925, 7.163], [6.265, 3.812, 5.886], [5.996, 3.288, 11.515], [3.493, 9.746, 16.443], [0.049, 7.833, 8.183], [8.912, 1.194, 13.412], [2.859, 7.511, 6.782], [8.722, 5.784, 12.025], [9.984, 9.557, 6.182], [4.951, 2.258, 12.16], [9.77, 0.587, 6.675], [8.88, 3.584, 21.658], [1.887, 8.836, 21.665], [7.13, 10.249, 22.143], [3.63, 1.19, 23.672], [0.041, 4.796, 19.935], [3.488, 0.582, 18.244], [1.943, 3.297, 19.517], [5.382, 2.336, 23.246], [3.589, 7.444, 19.767], [5.294, 4.709, 17.923], [3.636, 8.881, 23.623], [0.162, 1.099, 17.771], [7.268, 7.616, 19.143], [1.883, 6.114, 21.855], [7.133, 6.44, 23.667], [0.179, 9.865, 20.141], [7.132, 4.999, 22.142], [1.883, 3.586, 21.661], [10.428, 7.501, 19.19], [5.385, 3.582, 21.659], [3.631, 10.248, 22.147], [0.755, 9.759, 14.154], [8.882, 8.833, 21.661], [1.935, 5.422, 14.742], [0.134, 6.44, 23.67], [5.381, 0.862, 21.858], [7.132, 1.191, 23.668], [0.116, 2.316, 19.409], [0.266, 5.95, 17.988], [1.836, 4.735, 18.162], [8.881, 2.337, 23.243], [3.633, 3.631, 23.617], [5.05, 7.36, 17.754], [1.884, 7.585, 23.247], [1.882, 0.863, 21.857], [0.132, 1.191, 23.67], [3.634, 6.438, 23.668], [3.36, 1.128, 14.696], [9.829, 3.314, 12.459], [3.63, 4.754, 19.988], [0.132, 10.25, 22.146], [3.632, 4.999, 22.141], [8.91, 8.805, 19.61], [7.372, 8.298, 16.287], [5.434, 3.595, 19.572], [3.619, 6.001, 18.228], [7.164, 4.714, 20.039], [0.574, 6.289, 15.875], [8.777, 2.271, 17.603], [5.383, 7.586, 23.243], [1.882, 2.336, 23.245], [0.131, 8.882, 23.621], [5.405, 8.514, 19.444], [3.832, 2.228, 19.479], [2.009, 7.358, 17.756], [8.882, 0.86, 21.855], [1.804, 8.628, 19.514], [5.38, 8.834, 21.658], [7.276, 0.672, 18.226], [7.246, 10.06, 20.022], [5.383, 6.111, 21.853], [6.962, 2.284, 19.327], [7.13, 8.882, 23.618], [2.086, 2.064, 17.71], [7.132, 3.633, 23.619], [3.47, 9.966, 19.938], [0.129, 3.633, 23.616], [0.132, 5.001, 22.143], [8.883, 7.586, 23.246], [8.883, 6.112, 21.856], [9.078, 10.183, 18.121], [8.834, 3.669, 19.357], [8.909, 5.136, 17.854], [1.966, 3.411, 14.529], [6.39, 9.51, 12.247], [3.576, 3.084, 15.845], [3.009, 7.102, 14.325], [4.733, 1.466, 16.724], [5.466, 10.16, 18.267], [1.585, 1.411, 13.947], [6.06, 5.864, 14.778], [9.602, 9.732, 13.053], [3.249, 5.108, 16.152], [7.516, 0.499, 16.096], [4.842, 6.491, 13.2], [8.684, 2.093, 15.487], [4.571, 10.128, 12.305], [7.8, 9.408, 13.914], [6.887, 6.38, 17.194], [5.136, 3.393, 14.804], [1.575, 10.038, 17.999], [1.874, 8.495, 15.718]]}, "structure_after_r2SCAN": {"cell_angstrom": [10.5, 10.5, 29.0], "elements": "O O O O O O Si O Si Si Si O O O O O Si Si Si O O O O O O Si Si Si O O O Si O O O O Si O O O O Si O O O O Si Si O O Si Si O O Si O O O O O Si Si Si Si O O O Si O O O Si O O Hf O O Hf Hf Hf O O O Hf O O O O Hf O O O Hf O O Hf O O O O Hf O Hf O O Hf O O O O O O Hf Hf Hf O Hf Hf O O O Hf Hf O Hf O O O Hf O Hf O O O O O O O O Hf Hf O O Hf O O Sc Sc O O O Sc O Sc O O Sc Sc O O Y O O Y", "tags": "01000110010010111010110110011101111010000110111101110000110000011010101022221112112112212212212122211122122221112211111112221112121121212122221111111111111111111111", "positions_angstrom": [[2.609, 7.785, 8.365], [6.424, 7.439, 12.068], [5.663, 5.964, 8.582], [4.306, 8.141, 6.417], [8.296, 1.01, 6.254], [9.043, 8.208, 11.612], [8.826, 1.946, 11.89], [8.242, 5.737, 7.577], [5.286, 4.387, 8.516], [9.802, 4.684, 11.69], [10.488, 8.053, 6.531], [6.395, 3.799, 7.507], [0.075, 1.416, 15.446], [2.153, 3.563, 5.797], [5.457, 3.757, 9.995], [1.025, 9.715, 9.763], [1.952, 5.739, 11.136], [8.825, 5.439, 6.091], [1.271, 8.157, 9.225], [3.838, 4.085, 7.854], [4.256, 1.089, 9.911], [3.234, 5.669, 12.101], [0.274, 1.742, 6.087], [7.476, 2.544, 11.248], [5.623, 9.898, 14.433], [6.728, 1.001, 6.584], [0.624, 3.317, 6.331], [3.862, 0.982, 11.517], [7.747, 6.853, 9.845], [9.656, 0.788, 10.977], [6.477, 1.127, 8.212], [5.581, 0.334, 9.328], [0.716, 5.368, 12.226], [6.584, 10.335, 10.493], [6.07, 4.442, 12.47], [6.797, 8.0, 7.601], [0.81, 3.613, 9.449], [1.538, 8.068, 6.013], [9.853, 0.628, 8.282], [2.889, 5.972, 6.342], [6.051, 10.086, 6.16], [4.438, 0.246, 15.19], [1.005, 2.029, 9.728], [4.785, 4.361, 5.437], [2.345, 1.324, 11.919], [2.011, 4.541, 10.038], [6.373, 4.248, 14.121], [0.188, 0.631, 9.661], [9.567, 6.902, 5.793], [9.981, 4.307, 10.119], [7.148, 9.466, 15.047], [7.935, 7.07, 11.425], [9.976, 4.324, 5.761], [4.895, 9.647, 8.482], [7.15, 6.618, 8.394], [6.222, 2.207, 5.6], [7.828, 3.733, 14.547], [1.45, 7.158, 10.506], [7.487, 4.775, 5.328], [0.604, 3.731, 7.886], [3.409, 4.463, 6.32], [5.507, 8.925, 7.163], [6.265, 3.812, 5.886], [5.958, 3.186, 11.417], [3.578, 9.649, 15.991], [0.049, 7.833, 8.183], [8.729, 1.101, 13.242], [2.859, 7.511, 6.782], [8.557, 5.641, 11.995], [9.984, 9.557, 6.182], [4.986, 2.088, 12.072], [9.77, 0.587, 6.675], [8.9, 3.393, 21.169], [1.907, 8.644, 21.176], [7.15, 10.058, 21.654], [3.65, 0.998, 23.183], [0.121, 4.615, 19.432], [3.512, 0.398, 17.804], [1.961, 3.13, 19.038], [5.402, 2.145, 22.757], [3.613, 7.272, 19.321], [5.284, 4.49, 17.426], [3.656, 8.69, 23.134], [0.161, 0.896, 17.405], [7.293, 7.413, 18.734], [1.903, 5.922, 21.366], [7.153, 6.249, 23.178], [0.206, 9.7, 19.632], [7.152, 4.808, 21.653], [1.903, 3.395, 21.172], [10.438, 7.312, 18.679], [5.405, 3.391, 21.17], [3.651, 10.057, 21.658], [0.764, 9.757, 13.852], [8.902, 8.642, 21.172], [2.032, 5.389, 14.263], [0.154, 6.249, 23.181], [5.401, 0.671, 21.369], [7.152, 1.0, 23.179], [0.144, 2.133, 19.004], [0.326, 5.751, 17.481], [1.89, 4.498, 17.594], [8.901, 2.146, 22.754], [3.653, 3.44, 23.128], [5.098, 7.166, 17.328], [1.904, 7.394, 22.758], [1.902, 0.672, 21.368], [0.152, 1.0, 23.181], [3.654, 6.247, 23.179], [3.386, 1.132, 14.37], [9.773, 3.2, 12.36], [3.635, 4.584, 19.504], [0.152, 10.059, 21.657], [3.652, 4.808, 21.652], [8.932, 8.601, 19.128], [7.331, 8.212, 15.978], [5.44, 3.408, 19.096], [3.656, 5.842, 17.756], [7.18, 4.552, 19.534], [0.635, 6.198, 15.399], [8.787, 2.104, 17.26], [5.403, 7.394, 22.754], [1.902, 2.145, 22.756], [0.151, 8.69, 23.132], [5.434, 8.314, 18.995], [3.857, 2.056, 19.02], [2.042, 7.159, 17.336], [8.902, 0.669, 21.366], [1.817, 8.429, 19.046], [5.4, 8.643, 21.17], [7.26, 0.498, 17.829], [7.274, 9.86, 19.56], [5.403, 5.92, 21.364], [6.953, 2.1, 18.923], [7.15, 8.691, 23.129], [2.088, 1.846, 17.303], [7.152, 3.442, 23.13], [3.453, 9.787, 19.47], [0.149, 3.442, 23.128], [0.152, 4.81, 21.654], [8.903, 7.394, 22.757], [8.903, 5.921, 21.367], [9.075, 9.999, 17.661], [8.861, 3.508, 18.903], [8.963, 4.957, 17.386], [1.975, 3.371, 14.268], [6.18, 9.541, 12.204], [3.611, 3.049, 15.572], [3.149, 7.216, 14.107], [4.808, 1.345, 16.372], [5.475, 9.969, 17.852], [1.549, 1.395, 13.741], [6.081, 5.795, 14.593], [9.614, 9.684, 12.774], [3.371, 5.099, 15.657], [7.512, 0.407, 15.733], [4.819, 6.514, 13.164], [8.682, 2.04, 15.184], [4.311, 10.01, 12.051], [7.837, 9.261, 13.613], [6.942, 6.188, 16.805], [5.235, 3.26, 14.6], [1.584, 9.804, 17.47], [1.857, 8.462, 15.388]]}, "run_times": ["melt and quench of 2 cells with the learned potential PET-MAD, 64 runs (164 atoms): 3,015 to 5,520 s each on 4 vCPUs (AMD EPYC, Intel Xeon).", "r²SCAN relaxation, 128 runs (164 atoms): 101 to 997 s each on 16 vCPUs (AMD EPYC, Intel Xeon).", "HSE06 single point, 4 runs (164 atoms): 421 to 898 s each on 16 vCPUs (AMD EPYC, Intel Xeon)."]}